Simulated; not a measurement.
{"material": "amorphous Si₆₅Al₂₀Ca₁₅ oxide", "family": "silicate glasses and oxynitrides", "design": {"base": "Si", "second": "Ca", "second_percent": 15, "third": "Al", "third_percent": 20, "fourth": null, "fourth_percent": 0, "nitrogen": 0}, "nominal_atomic_percent": {"Al": 7.27, "Ca": 5.45, "O": 63.64, "Si": 23.64}, "method": "One cell of this glass, which learned potentials quenched from the melt and DFT then relaxed. One cell's values scatter about the glass's. Springs kept the hot anions from pairing. So fast a quench leaves more disorder than a real glass has, and the composition may really crystallise or unmix. VASP then calculated the cells in r²SCAN+rVV10 at one k-point, without spin. A cell counts as relaxed if no force is over 0.15 eV/Å. A learned potential proposes how the ions follow a strain or a field, and directions in which it slides are pinned. That can leave one cell's modulus a fifth too high. The moduli are Voigt's averages, an upper bound. Neighbours are counted within 1.32 times the cation's usual distance to its three nearest anions, and their means are over the cations. The mean bond length averages each kind of bond's median. The formation energy is from the elements' crystals and molecules, whose runs had their own cutoff and k-meshes, with no correction. The electrons' responses are plain r²SCAN's. The spectrum is of independent electrons on a finer mesh, with the empty bands raised by HSE06's shift. Tauc's line is fitted where α is 30,000 to 200,000 per cm, and no gap is given where it ends well below the cells' lowest transitions. The index is at 633 nm, from ε∞ in a finite field, with that spectrum's dispersion.", "check_against_measurements": {"summary": "Against measurements on dense films and bulk glasses of oxides and oxynitrides, this method's mean error, and its root-mean-square error in a change, were: density 1% low and 5% (45 cases); Young's modulus 18% low and 21% (29 cases); index 1% high and 3% (34 cases); dielectric constant κ 3% low and 37% (76 cases); Tauc gap 13% low and 23% (31 cases, and 1 with no value). Over amorphous materials of all sorts, they were 1% high and 2% for 50 bond lengths, and 1% high and 13% for 53 coordination numbers. No formation energy or thermal conductivity was compared.", "properties": {"density": {"bar": "met", "least_change_taken_as_resolved": "12%"}, "Young's modulus": {"bar": "missed, with an error in a change of 21% (23% among films), against a bar of 11% and 64% for predicting no change", "least_change_taken_as_resolved": "26%"}, "refractive index": {"bar": "missed, with an error in a change of 4.1% among films, against a bar of 3.5% and 19% for predicting no change", "least_change_taken_as_resolved": "7%"}, "dielectric constant κ": {"bar": "missed, with an error in a change of 37% (45% among films), against a bar of 15% and 90% for predicting no change", "least_change_taken_as_resolved": "45%"}, "Tauc gap": {"bar": "missed, with an error in a change of 23%, against a bar of 9% and 39% for predicting no change", "least_change_taken_as_resolved": "26%"}, "mean bond length": {"bar": "missed, with an error in a change of 2.7% among films, against a bar of 2% and 22% for predicting no change", "least_change_taken_as_resolved": "4%"}, "mean coordination number": {"bar": "missed, with an error in a change of 13% (15% among films), against a bar of 10% and 69% for predicting no change", "least_change_taken_as_resolved": "17%"}}}, "atoms_in_the_cell": {"Al": 6, "Ca": 6, "O": 63, "Si": 24}, "density_g_per_cm3": 2.551, "mean_coordination": 4.333, "mean_bond_length_angstrom": 1.837, "formation_energy_ev_per_atom": -3.085, "failures": ["It gave no elastic constants. They came out unstable, which this method's noise can cause."], "structure_from_the_learned_potential": {"cubic_cell_side_angstrom": 11.119, "positions_angstrom": {"Al": [[1.705, 7.023, 5.153], [4.008, 5.342, 6.633], [3.689, 4.096, 8.843], [10.513, 9.384, 1.662], [1.694, 4.486, 4.356], [5.715, 9.344, 7.64]], "Ca": [[6.643, 10.296, 3.81], [7.626, 3.391, 3.213], [2.471, 1.327, 3.786], [8.376, 4.552, 6.552], [2.729, 7.643, 9.2], [8.902, 3.274, 10.986]], "O": [[6.725, 3.213, 5.849], [7.046, 4.332, 0.827], [4.416, 0.041, 3.979], [5.309, 10.902, 1.149], [5.333, 6.144, 5.906], [9.149, 6.937, 5.716], [1.525, 1.584, 11.018], [2.82, 3.792, 3.195], [9.761, 10.673, 2.579], [8.725, 9.69, 9.628], [3.251, 6.32, 2.461], [3.764, 8.849, 1.87], [5.219, 7.544, 3.618], [7.393, 9.533, 7.345], [9.744, 5.795, 10.617], [9.41, 3.922, 4.675], [4.374, 4.361, 1.104], [9.322, 2.249, 1.868], [6.747, 8.504, 10.92], [6.263, 2.129, 8.295], [2.761, 0.185, 1.703], [0.568, 7.329, 6.36], [5.193, 3.775, 9.941], [8.455, 4.283, 8.9], [7.916, 8.577, 3.973], [9.917, 8.917, 7.421], [10.951, 1.911, 9.083], [5.476, 6.228, 10.693], [6.757, 1.764, 10.95], [4.422, 3.629, 7.195], [2.699, 11.114, 5.903], [10.031, 1.391, 4.315], [3.43, 10.046, 10.635], [1.31, 6.323, 10.244], [2.184, 9.156, 7.689], [2.567, 0.446, 8.546], [9.269, 8.555, 0.785], [9.156, 0.345, 7.832], [9.494, 6.516, 3.107], [0.875, 3.059, 4.851], [0.513, 10.297, 0.629], [0.815, 5.978, 3.937], [9.897, 6.272, 7.994], [7.652, 6.769, 9.211], [7.343, 5.961, 4.247], [0.62, 1.245, 2.352], [10.177, 2.491, 6.7], [2.719, 8.125, 4.303], [0.242, 5.586, 1.488], [5.333, 7.945, 8.691], [2.239, 3.286, 9.156], [4.323, 1.412, 10.114], [7.794, 10.714, 0.717], [3.542, 5.718, 8.263], [6.841, 1.288, 2.571], [5.079, 10.604, 8.635], [4.966, 1.223, 6.218], [5.182, 4.886, 3.544], [5.064, 9.662, 6.038], [0.331, 8.141, 2.482], [0.195, 3.839, 10.719], [0.487, 0.231, 7.075], [2.617, 5.469, 5.544]], "Si": [[0.215, 5.494, 10.981], [3.883, 4.831, 2.552], [1.276, 0.495, 1.041], [3.831, 0.006, 9.437], [8.769, 9.89, 8.039], [5.664, 2.537, 6.803], [8.155, 9.323, 11.082], [3.852, 10.252, 1.094], [8.932, 5.775, 9.215], [5.756, 6.196, 4.369], [1.01, 2.658, 9.936], [8.506, 7.156, 4.216], [3.685, 7.778, 3.076], [10.087, 1.108, 2.703], [10.397, 2.753, 5.096], [5.702, 2.16, 9.791], [1.941, 10.664, 7.32], [11.037, 6.615, 2.676], [6.681, 0.674, 1.119], [5.666, 4.741, 0.186], [10.192, 7.433, 6.876], [10.492, 1.223, 7.68], [4.307, 10.991, 5.56], [6.297, 7.373, 9.851]]}}, "structure_relaxed_by_dft": {"cubic_cell_side_angstrom": 11.07, "positions_angstrom": {"Al": [[1.721, 6.997, 5.148], [4.013, 5.313, 6.614], [3.676, 4.056, 8.798], [10.449, 9.343, 1.677], [1.684, 4.459, 4.358], [5.675, 9.282, 7.609]], "Ca": [[6.695, 10.268, 3.738], [7.583, 3.423, 3.221], [2.501, 1.342, 3.765], [8.314, 4.574, 6.523], [2.72, 7.61, 9.152], [8.86, 3.255, 10.95]], "O": [[6.698, 3.215, 5.772], [7.02, 4.309, 0.845], [4.43, 11.054, 3.911], [5.27, 10.913, 1.11], [5.343, 6.115, 5.897], [9.133, 6.922, 5.683], [1.528, 1.586, 10.985], [2.8, 3.764, 3.189], [9.7, 10.619, 2.616], [8.634, 9.683, 9.612], [3.247, 6.292, 2.421], [3.765, 8.81, 1.838], [5.218, 7.505, 3.589], [7.356, 9.431, 7.301], [9.686, 5.768, 10.592], [9.388, 3.957, 4.67], [4.343, 4.296, 1.086], [9.273, 2.243, 1.861], [6.672, 8.487, 10.918], [6.271, 2.106, 8.216], [2.732, 0.181, 1.716], [0.591, 7.262, 6.374], [5.207, 3.771, 9.871], [8.361, 4.259, 8.884], [7.92, 8.539, 3.918], [9.888, 8.854, 7.453], [10.882, 1.867, 9.064], [5.43, 6.207, 10.694], [6.765, 1.761, 10.874], [4.409, 3.591, 7.147], [2.695, 0.002, 5.831], [9.93, 1.408, 4.323], [3.398, 10.031, 10.578], [1.29, 6.306, 10.171], [2.188, 9.121, 7.627], [2.568, 0.463, 8.468], [9.214, 8.507, 0.796], [9.089, 0.328, 7.774], [9.465, 6.453, 3.072], [0.877, 3.028, 4.862], [0.468, 10.269, 0.63], [0.826, 5.955, 3.936], [9.819, 6.208, 7.959], [7.599, 6.761, 9.205], [7.33, 5.921, 4.23], [0.604, 1.247, 2.374], [10.105, 2.501, 6.698], [2.724, 8.095, 4.283], [0.284, 5.552, 1.48], [5.274, 7.911, 8.68], [2.214, 3.26, 9.082], [4.313, 1.441, 10.042], [7.75, 10.668, 0.788], [3.544, 5.683, 8.238], [6.786, 1.346, 2.566], [5.083, 10.568, 8.597], [4.97, 1.191, 6.137], [5.167, 4.856, 3.522], [5.013, 9.569, 6.015], [0.337, 8.114, 2.488], [0.183, 3.819, 10.663], [0.479, 0.247, 7.009], [2.636, 5.442, 5.516]], "Si": [[0.212, 5.469, 10.927], [3.863, 4.796, 2.532], [1.252, 0.502, 1.053], [3.82, 0.025, 9.378], [8.712, 9.827, 8.017], [5.653, 2.511, 6.732], [8.09, 9.29, 11.07], [3.834, 10.225, 1.084], [8.859, 5.746, 9.2], [5.743, 6.164, 4.351], [0.998, 2.636, 9.886], [8.493, 7.113, 4.181], [3.685, 7.748, 3.05], [10.025, 1.109, 2.716], [10.343, 2.764, 5.098], [5.712, 2.155, 9.711], [1.935, 10.629, 7.249], [11.013, 6.579, 2.666], [6.649, 0.714, 1.119], [5.642, 4.705, 0.186], [10.159, 7.383, 6.869], [10.425, 1.211, 7.645], [4.303, 10.903, 5.492], [6.237, 7.353, 9.846]]}}, "run_times": ["melt and quench on the learned potential PET-MAD-S 1.6 (with VASP's single points, to correct its pressure), 6 runs (99 to 104 atoms): 6,568 to 9,669 s each on 4 vCPUs (AMD EPYC).", "r²SCAN+rVV10 relaxation in VASP, 6 runs (99 to 104 atoms): 301 to 1,063 s each on 16 vCPUs (AMD EPYC, Intel Xeon).", "r²SCAN response to a field in VASP, 4 runs (99 to 104 atoms): 768 to 3,261 s each on 16 vCPUs (AMD EPYC, Intel Xeon).", "r²SCAN response to a field in VASP (again, by damped steps, as the Born charges had missed their sum rule) (102 atoms): 1,684 s on 16 vCPUs (Intel Xeon).", "r²SCAN+rVV10 force constants in VASP, 4 runs (99 to 104 atoms): 548 to 1,252 s each on 16 vCPUs (AMD EPYC, Intel Xeon).", "r²SCAN+rVV10 elastic constants in VASP, 5 runs (99 to 104 atoms): 828 to 1,751 s each on 16 vCPUs (AMD EPYC, Intel Xeon).", "HSE06 levels in VASP, 4 runs (99 to 104 atoms): 127 to 315 s each on 16 vCPUs (AMD EPYC, Intel Xeon).", "r²SCAN optical spectrum in VASP, 4 runs (99 to 104 atoms): 637 to 753 s each on 16 vCPUs (AMD EPYC).", "r²SCAN+rVV10 elastic constants in VASP, with no result: 1,093 s on 16 vCPUs (AMD EPYC)."]}